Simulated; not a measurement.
{"material": "rutile TiO₂ with 2 Al for Ti and 2 Ta for Ti in 8 formula units, in the lowest arrangement found, stress-free", "wanted": "its energy against competing phases", "series": ["rutile TiO₂ with 2 Al for Ti in 8 formula units, made neutral, in the lowest arrangement found, stress-free: what makes it neutral changes", "rutile TiO₂ with 2 Al for Ti and 2 M for Ti in 8 formula units, in the lowest arrangement found, stress-free: M changes", "rutile TiO₂ with n times 1 Al for Ti and 1 Ta for Ti, in the lowest arrangement found, stress-free: the share changes", "rutile TiO₂ with 2 M for Ti and 2 Ta for Ti in 8 formula units, in the lowest arrangement found, stress-free: M changes"], "method": "Plane-wave PAW DFT in VASP 6.6.1 (a patched build, r10), at 0 K and without spin, in a neutral periodic cell, Ti₄Al₂Ta₂O₁₆. It has a cutoff of 600 eV, mostly the GW potentials, a correction for Pulay stress, and 16 k-points, moved a quarter of a step off Γ. The learned potential PET-MAD relaxed all 30 distinct arrangements of the added and missing atoms. It then searched for distortions from 204 shaken starts, and PBEsol relaxed its lowest 6 minima and went on from the lowest. The arrangements had two searches, of which the second and longer favoured symmetric ones, and replaced the first only if PBEsol put it 3 meV per formula unit lower. As the cell repeats, its added Al and Ta atoms form an endless network of sites under 4.7 Å apart. Each functional relaxed the atoms and the lattice itself, and went on downhill wherever a vibration at Γ was unstable, alone or with a strain, whose stiffness was taken from the learned potential. So only distortions with this cell's period were tried. Each other phase has its own search and relaxations, in a cell and on a k-mesh of its own. The α-PbO₂-type and brookite cells had no test of their vibrations in DFT. HSE06's energies are for the r²SCAN+rVV10 structures, as PBEsol's on a fine k-mesh plus the hybrid's change from it on a coarse one.", "definitions": "A formula unit is that of the undoped host, TiO₂, with its share of any added or missing atoms. Energies have no zero-point or thermal part, and no surfaces. A cell's framework is the bonds of the cations on Ti's sites, up to 1.3 times each one's mean length. The cell counts as its phase while it keeps most of the ideal framework's bonds, gains few others, and keeps roughly its shape, so it may be tilted, distorted, or rebuilt around a dopant. Coordinations are Hoppe's effective ones.", "known_errors": ["Against measurements, where the first method is judged by marks that were set beforehand.", "The enthalpy from undoped rutile to anatase, brookite and α-PbO₂-type TiO₂, in r²SCAN+rVV10, PBEsol, the LDA and HSE06: 3 changes are off by 169%, 287%, 240% and 305% of their mean size (mark 50%); the sign is right in 0, 0, 0 and 0 of 3 (mark 100%). That misses.", "Every method here puts undoped anatase, brookite and α-PbO₂-type TiO₂ below rutile, though all three are measured to lie above it.", "In four cases, finer k-meshes moved these energies by up to 1.5 meV per formula unit (6% of that difference), and HSE06's by up to 4 meV (1% of that one).", "A doped cell is one arrangement, and not an average over them. So the arrangement, and the cell's shape, can decide the sign of a change, and of a trend with the share.", "The learned potential slightly favours polar forms. Of the first 135 cells that were searched again from another seed, two ended lower, by 1 and 4 meV per formula unit. "], "the anatase phase's energy over the rutile one's, in meV per formula unit": {"r²SCAN+rVV10": 8.2, "PBEsol": -47.2, "LDA": -17.6, "HSE06": -75.9, "methods_agree_on_the_sign": "no"}, "the α-PbO₂-type phase's energy over the rutile one's, in meV per formula unit": {"r²SCAN+rVV10": -61.4, "PBEsol": -55.5, "LDA": -67.8, "HSE06": -37.6, "methods_agree_on_the_sign": "yes"}, "the brookite phase's energy over the rutile one's, in meV per formula unit": {"r²SCAN+rVV10": -18.1, "PBEsol": -41.1, "LDA": -32.7, "HSE06": -41.1, "methods_agree_on_the_sign": "yes"}, "changes": {"from": "rutile TiO₂, stress-free", "the anatase phase's energy over the rutile one's, in meV per formula unit": {"r²SCAN+rVV10": 12.5, "PBEsol": 15.6, "LDA": 17.0, "HSE06": 15.4, "methods_agree_on_the_sign": "yes"}, "the α-PbO₂-type phase's energy over the rutile one's, in meV per formula unit": {"r²SCAN+rVV10": -34.8, "PBEsol": -33.1, "LDA": -39.3, "HSE06": -31.4, "methods_agree_on_the_sign": "yes"}, "the brookite phase's energy over the rutile one's, in meV per formula unit": {"r²SCAN+rVV10": -2.4, "PBEsol": 0.2, "LDA": -1.3, "HSE06": -0.3, "methods_agree_on_the_sign": "too close to tell"}}, "each_phase_in_r²SCAN+rVV10": {"rutile": {"space_group": "Imma", "a_b_c_A": [4.577, 4.577, 2.954], "volume_per_formula_unit_A3": 30.94, "mean_bond_A_and_coordination": {"Ti": [1.949, 5.8], "Al": [1.921, 6.0], "Ta": [1.974, 5.9]}, "framework's_bonds": {"ideal": 48, "lost": 0, "new": 0}, "largest_shift_from_an_ideal_site_A": 0.13, "HSE06_gap_eV": 3.68}, "anatase": {"space_group": "C222", "a_b_c_A": [3.763, 3.763, 9.588], "volume_per_formula_unit_A3": 33.94, "mean_bond_A_and_coordination": {"Ti": [1.946, 5.9], "Ta": [1.971, 6.0], "Al": [1.904, 6.0]}, "framework's_bonds": {"ideal": 48, "lost": 0, "new": 0}, "largest_shift_from_an_ideal_site_A": 0.07, "HSE06_gap_eV": 4.03}, "α-PbO₂-type": {"space_group": "P-1", "a_b_c_A": [4.531, 5.467, 4.878], "volume_per_formula_unit_A3": 30.21, "mean_bond_A_and_coordination": {"Al": [1.905, 5.9], "Ta": [1.973, 5.7], "Ti": [1.938, 5.4]}, "framework's_bonds": {"ideal": 48, "lost": 0, "new": 0}, "largest_shift_from_an_ideal_site_A": 0.13, "HSE06_gap_eV": 4.46}, "brookite": {"space_group": "P1", "a_b_c_A": [9.155, 5.426, 5.124], "volume_per_formula_unit_A3": 31.82, "mean_bond_A_and_coordination": {"Al": [1.908, 6.0], "Ti": [1.939, 5.6], "Ta": [1.971, 5.8]}, "framework's_bonds": {"ideal": 48, "lost": 0, "new": 0}, "largest_shift_from_an_ideal_site_A": 0.15, "HSE06_gap_eV": 4.3}}, "run_times": ["a search with the learned potential PET-MAD, 4 runs (24 atoms): 84 to 135 s each on 16 vCPUs (AMD EPYC).", "a search with the learned potential PET-MAD, 4 runs (24 atoms): 107 to 154 s each on 32 vCPUs (AMD EPYC).", "PBEsol relaxation in VASP, 24 runs (24 atoms): 69 to 743 s each on 16 vCPUs (AMD EPYC, Intel Xeon).", "PBEsol forces on displaced atoms in VASP, 5 runs (24 atoms): 455 to 683 s each on 16 vCPUs (AMD EPYC, Intel Xeon).", "r²SCAN+rVV10 relaxation in VASP, 4 runs (24 atoms): 398 to 1,038 s each on 16 vCPUs (AMD EPYC).", "PBEsol permittivity and Born charges by perturbation theory in VASP, 3 runs (24 atoms): 688 to 982 s each on 16 vCPUs (AMD EPYC, Intel Xeon).", "r²SCAN+rVV10 forces on displaced atoms in VASP, 6 runs (24 atoms): 480 to 859 s each on 16 vCPUs (AMD EPYC, Intel Xeon).", "r²SCAN+rVV10 relaxation under constant forces in VASP (24 atoms): 1,123 s on 16 vCPUs (Intel Xeon).", "r²SCAN+rVV10 levels on a fine mesh in VASP (24 atoms): 479 s on 16 vCPUs (AMD EPYC).", "PBEsol relaxation under constant forces in VASP (24 atoms): 290 s on 16 vCPUs (AMD EPYC).", "PBEsol levels on a fine mesh in VASP, 5 runs (24 atoms): 221 to 574 s each on 16 vCPUs (AMD EPYC).", "LDA relaxation in VASP, 4 runs (24 atoms): 86 to 369 s each on 16 vCPUs (AMD EPYC).", "LDA forces on displaced atoms in VASP, 3 runs (24 atoms): 115 to 678 s each on 16 vCPUs (AMD EPYC).", "LDA permittivity and Born charges by perturbation theory in VASP (24 atoms): 1,034 s on 16 vCPUs (AMD EPYC).", "LDA relaxation under constant forces in VASP (24 atoms): 201 s on 16 vCPUs (AMD EPYC).", "LDA levels on a fine mesh in VASP (24 atoms): 257 s on 16 vCPUs (AMD EPYC).", "HSE06 single point in VASP, 4 runs (24 atoms): 980 to 2,051 s each on 32 vCPUs (AMD EPYC).", "dielectric-dependent hybrid single point in VASP (24 atoms): 635 s on 32 vCPUs (AMD EPYC)."]}